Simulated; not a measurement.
{"formula": "Sc2Fe2C3", "space_group": "C2/m", "property": "magnetic ground state among collinear orders", "method": {"name": "r²SCAN", "program": "dft", "known_error": "On metals of V to Ni other than oxides and halides in our tests, it told rightly whether a magnet has a net moment or is an antiferromagnet in 82 of 96, made strong magnets' net moments 14% too large on average, and gave moments to 13 of 22 that have no magnetic order. Its competing phases and elements may have used any of our builds. Put on one zero, their energies agreed within 0.13 meV per atom in nine of ten, but about one magnetic run in fifty ended in another state."}, "notes": ["The moments are spins alone, and a site's is that within a sphere whose radius is about 0.4 of its atom's shortest bond.", "r²SCAN puts the magnetic metals Cr, Fe and Co too low in energy beside many of their compounds, so one that has been made can seem unstable, most of all where that element is among its competing phases.", "Plain r²SCAN's moments in the antiferromagnetic metals that we tested were about right where the measured ones are large, but 1 to 2 μB too high where those are about 2 μB or less. Plain r²SCAN also gives moments, small or large, to many metals that have no magnetic order."], "caution": "Some of these results are doubtful; see the notes after them.", "structure": {"cell": {"a": 10.084, "b": 3.248, "c": 5.182, "beta": 107.7}, "sites": [["Sc", "4i", 0.3856, 0, 0.6919], ["Fe", "4i", 0.1516, 0, 0.8759], ["C", "2a", 0, 0, 0], ["C", "4i", 0.2837, 0, 0.2418]], "relaxed_in": "r²SCAN", "starting_structure": "a calculated one from the Alexandria database"}, "values": {"magnetic_order": "antiferromagnetic", "kind_of_order_is_decided_in_this_method": true, "net_moment_μB_per_formula_unit": 0.0, "site_moments_μB": {"Fe": [1.63, -1.63]}, "list_of_orders": [{"order": "the ground state's order (spins opposed in half of the Fe–Fe pairs at 2.58 Å, all at 3.66 Å, all at 4.16 Å and all at 6.75 Å)", "energy_meV_per_magnetic_atom": -135}, {"order": "spins opposed in half of the Fe–Fe pairs at 2.58 Å, all at 3.66 Å, all at 4.16 Å and none at 6.75 Å", "energy_meV_per_magnetic_atom": -133}, {"order": "spins opposed in half of the Fe–Fe pairs at 2.58 Å, all at 3.66 Å, none at 4.16 Å and none at 6.75 Å", "energy_meV_per_magnetic_atom": -128}, {"order": "spins opposed in none of the Fe–Fe pairs at 2.58 Å, all at 3.66 Å, all at 4.16 Å and all at 6.75 Å", "energy_meV_per_magnetic_atom": -73}, {"order": "spins opposed in all of the Fe–Fe pairs at 2.58 Å, all at 3.66 Å, all at 4.16 Å and all at 6.75 Å", "energy_meV_per_magnetic_atom": -64}, {"order": "parallel spins (1.1 μB on Fe)", "energy_meV_per_magnetic_atom": 0}]}, "ground_state": {"method": "r²SCAN", "program": "dft", "energy_above_hull_meV_per_atom": 106}, "notes_on_the_results": {"notes": ["By their coarse meshes of k-points, the list's energies can be several meV off.", "Spins are opposed in half of the Fe–Fe pairs at 2.58 Å and in all at 3.25 Å.", "This is the lowest state found from 31 collinear starts. The list's distances and energies, per Fe, are from rougher runs with fewer k-points, on one structure close to the final one. With the two compared states relaxed and with the full k-points, this state lies 64 meV per Fe below the state without moments. The list leaves out further states, from −31 up.", "In its magnetic order, a distortion shifts atoms by up to 0.02 Å, which is averaged out in the structure that is given."]}}